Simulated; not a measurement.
{"formula": "Ba7Bi4O", "space_group": "C2/m", "property": "refractive index and optical absorption", "method": {"name": "r²SCAN+rVV10 by independent particles, moved to HSE06's gap, without excitons, local fields, phonons or spin–orbit coupling", "program": "dft", "known_error": "In our tests on 54 crystals with direct gaps over 1.2 eV, it missed the refractive index measured below the gap by 3% on average, while Abbe numbers were about a quarter too high, and absorption near the edge was often only half the measured."}, "notes": ["If p, d or f levels of Bi form a band edge, spin–orbit coupling mixes them, which can shrink the spread between polarisations.", "The onsets share the error of HSE06's gap. In our tests on 56 compounds of Tl, Pb or Bi, HSE06 without spin–orbit coupling missed the measured gap by 0.5 eV on average, and was usually too wide.", "The remaining notes are on the crystal's structure and ground state.", "Without spin–orbit coupling, the gap in r²SCAN+rVV10 of a compound of Pb, Bi or Po can be far wider than the real one, as it is in PbTe and Bi₂Te₃.", "With spin–orbit coupling a gap in r²SCAN+rVV10 is usually too narrow, so it needn't be nearer the real one than the gap without."], "caution": "Some of these results are doubtful; see the notes after them.", "values": {"refractive_index_at_long_wavelengths": 2.87, "electronic_permittivity": 8.24, "refractive_index_at_589_nm": 3.43, "refractive_index_at_589_nm_by_polarisation": {"nearly perpendicular to the ab plane": 3.17, "along b": 3.22, "at 5° from a": 3.85}, "birefringence_at_long_wavelengths": 0.07, "birefringence_at_589_nm": 0.68, "abbe_number": null, "onset_of_direct_absorption_at_1_per_μm_eV": 1.46, "onset_above_band_gap_eV": 0.13, "onset_of_direct_absorption_at_10_per_μm_eV": 1.68, "direct_absorption_at_589_nm_per_μm": 13, "efficiency_of_an_ideal_solar_cell_0.5_μm_thick_by_direct_absorption_percent": 29.8}, "structure": {"cell": {"a": 18.306, "b": 5.809, "c": 12.492, "beta": 127.83}, "sites": [["Ba", "2a", 0, 0, 0], ["Ba", "4i", 0.1411, 0, 0.5367], ["Ba", "4i", 0.2907, 0, 0.1395], ["Ba", "4i", 0.4318, 0, 0.7636], ["Bi", "4i", 0.0806, 0, 0.7864], ["Bi", "4i", 0.2215, 0, 0.3361], ["O", "2b", 0, 0.5, 0]], "relaxed_in": "r²SCAN+rVV10", "starting_structure": "a calculated one from the Alexandria database"}, "ground_state": {"method": "r²SCAN+rVV10", "program": "dft", "energy_above_hull_meV_per_atom": 110, "magnetic_order": "none"}, "notes_on_the_results": {"notes": ["Every transition is moved up by 0.17 eV, which makes the least direct gap 1.38 eV, as in HSE06. The band gap in HSE06 is 1.33 eV, and without phonons nothing is absorbed between the two.", "The transition across r²SCAN+rVV10's least direct gap, at Γ, is allowed: its Kane energy 2|p|²/m is 1.29 eV, as a mean over polarisations.", "Some polarisation reaches 1 per μm at 1.40 eV, and at 1.49 eV all of them do, a spread of 0.10 eV. The first polarisation lies at 9° from c and the last nearly perpendicular to the bc plane, 85° apart.", "Up to 8 eV, the mean ε₂, smoothed, has a peak of 10 at 3.2 eV.", "Light of 589 nm lies above the direct gap, so the index there is the real part of a complex one, which we haven't tested and which can change fast with the wavelength. The mean index rises by 0.2419 from 656 to 486 nm, for an Abbe number of 10.1, which doesn't count, since the crystal absorbs at or near those wavelengths.", "Sunlight (AM1.5G) offers 35.3 mA/cm² above the band gap of 1.33 eV, of which a film 500 nm thick on a mirror, with no reflection at its front, absorbs 31.4. With only the radiative loss of a perfect absorber with that gap, a film's efficiency would be 29.8%.", "Spin–orbit coupling, which is left out, narrows the least direct gap by 0.27 eV, and may move the onsets by as much."]}, "run_times": {"this_property": ["HSE06 single point with band energies (12 atoms, 36 k-points, bands at 4 k-points): 33 s on 32 vCPUs (AMD EPYC).", "r²SCAN+rVV10 single point with independent-particle optics, 2 runs (12 atoms, 40 k-points): 63 s (1 k-point for the optics, 58 empty bands) and 20 min (122 empty bands) on 4 vCPUs (AMD EPYC).", "Together these used 1.7 vCPU-hours."]}}